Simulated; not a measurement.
{"formula": "InPO4·2H2O", "space_group": "P2_1/c", "property": "refractive index and optical absorption", "method": {"name": "r²SCAN by independent particles, moved to HSE06's gap, without excitons, local fields, phonons or spin–orbit coupling", "program": "dft", "known_error": "In our tests on 54 crystals with direct gaps over 1.2 eV, it missed the refractive index measured below the gap by 3% on average, while Abbe numbers were about a quarter too high, and absorption near the edge was often only half the measured."}, "notes": ["The onsets share the error of HSE06's gap. In our tests on 19 crystals other than halides to which it gave over 6 eV, HSE06 missed the measured gap, mostly an edge of absorption, by 0.65 eV on average, and was usually too narrow.", "The remaining notes are on the crystal's structure and ground state.", "The gap in r²SCAN is typically 20 to 30% too narrow, by our tests."], "values": {"refractive_index_at_long_wavelengths": 1.57, "electronic_permittivity": 2.48, "refractive_index_at_589_nm": 1.59, "refractive_index_at_589_nm_by_polarisation": {"perpendicular to the ab plane": 1.57, "along b": 1.59, "along a": 1.6}, "birefringence_at_long_wavelengths": 0.022, "birefringence_at_589_nm": 0.022, "abbe_number": 71, "onset_of_direct_absorption_at_1_per_μm_eV": 6.85, "onset_above_band_gap_eV": 0.81, "onset_of_direct_absorption_at_10_per_μm_eV": 7.57, "direct_absorption_at_589_nm_per_μm": 0, "efficiency_of_an_ideal_solar_cell_0.5_μm_thick_by_direct_absorption_percent": 0.0}, "structure": {"cell": {"a": 5.385, "b": 10.392, "c": 10.083, "beta": 118.81}, "sites": [["In", "4e", 0.123, 0.1714, 0.2112], ["H", "4e", 0.0869, 0.0393, 0.7418], ["H", "4e", 0.3752, 0.1547, 0.5289], ["H", "4e", 0.3588, 0.5466, 0.289], ["H", "4e", 0.4035, 0.6857, 0.0257], ["P", "4e", 0.2675, 0.6431, 0.6742], ["O", "4e", 0.06, 0.6666, 0.7363], ["O", "4e", 0.161, 0.7091, 0.5192], ["O", "4e", 0.1506, 0.5501, 0.2401], ["O", "4e", 0.2962, 0.0034, 0.1601], ["O", "4e", 0.42, 0.1378, 0.4471], ["O", "4e", 0.4413, 0.2012, 0.7147]], "relaxed_in": "r²SCAN", "starting_structure": "a calculated one from the Materials Project"}, "ground_state": {"method": "r²SCAN", "program": "dft", "energy_above_hull_meV_per_atom": 0, "magnetic_order": "none"}, "notes_on_the_results": {"notes": ["Every transition is moved up by 1.22 eV, which makes the least direct gap 6.04 eV, as in HSE06. That is also its band gap.", "The transition across r²SCAN's least direct gap, at Γ, is weak: its Kane energy 2|p|²/m is 0.02 eV, as a mean over polarisations. The first transition at that point whose mean Kane energy is 1 eV or more lies 1.43 eV higher.", "Direct absorption that is under 1 per μm, but can still matter in a thick piece, begins at the least direct gap of 6.04 eV.", "Some polarisation reaches 1 per μm at 6.78 eV, and at 6.94 eV all of them do, a spread of 0.16 eV. The first polarisation lies at 45° from a and the last along b, 90° apart.", "Up to 13 eV, the mean ε₂, smoothed by 0.1 eV, has peaks of 1.5 at 8.2 eV, 0.97 at 9.9 eV and 2.7 at 12.0 eV."]}, "run_times": {"this_property": ["HSE06 single point with band energies (48 atoms, 12 k-points, bands at 6 k-points): 31 s on 16 vCPUs (AMD EPYC).", "r²SCAN single point with independent-particle optics (48 atoms, 32 k-points, 235 bands, k·p interpolation between the k-points): 56 s on 16 vCPUs (AMD EPYC).", "r²SCAN single point with independent-particle optics (48 atoms, 32 k-points, 1 k-point for the optics, 79 empty bands): 23 s on 16 vCPUs (AMD EPYC).", "Together these used 29 vCPU-minutes."]}}